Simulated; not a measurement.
{"formula": "Mg3Au12In", "space_group": "P4/mmm", "property": "Mössbauer parameters", "of": {"nucleus": "197Au"}, "method": {"name": "r²SCAN", "program": "dft", "known_error": "Those of linear gold(I) were 11 to 38% too small, and those of square-planar gold(III) up to 1.9 mm/s off, most of all where the measured one is near zero."}, "notes": ["Spin–orbit coupling is left out, which can move the gradients at and beside Au and In. In our tests it moved some heavy elements' by next to nothing, and Bi's in Bi₂Se₃ by over half."], "caution": "Some of these results are doubtful; see the notes after them.", "structure": {"cell": {"a": 4.132, "c": 16.486}, "sites": [["Mg", "1a", 0, 0, 0], ["Mg", "2g", 0, 0, 0.2467], ["Au", "1c", 0.5, 0.5, 0], ["Au", "1d", 0.5, 0.5, 0.5], ["Au", "2h", 0.5, 0.5, 0.246], ["Au", "4i", 0, 0.5, 0.123], ["Au", "4i", 0, 0.5, 0.369], ["In", "1b", 0, 0, 0.5]], "relaxed_in": "r²SCAN", "starting_structure": "a calculated one from the Alexandria database"}, "values": {"sites": {"Au1": {"isomer_shift_mm_per_s": null, "quadrupole_splitting_mm_per_s": -0.76, "Vzz_1e21_V_per_m2": -7.18, "asymmetry": 0, "Vzz_axis": "along c"}, "Au2": {"isomer_shift_mm_per_s": null, "quadrupole_splitting_mm_per_s": -0.86, "Vzz_1e21_V_per_m2": -8.06, "asymmetry": 0, "Vzz_axis": "along c"}, "Au3": {"isomer_shift_mm_per_s": null, "quadrupole_splitting_mm_per_s": -0.82, "Vzz_1e21_V_per_m2": -7.76, "asymmetry": 0, "Vzz_axis": "along c"}, "Au4": {"isomer_shift_mm_per_s": null, "quadrupole_splitting_mm_per_s": -0.97, "Vzz_1e21_V_per_m2": -9.18, "asymmetry": 0.05, "Vzz_axis": "at right angles to c"}, "Au5": {"isomer_shift_mm_per_s": null, "quadrupole_splitting_mm_per_s": -0.86, "Vzz_1e21_V_per_m2": -8.12, "asymmetry": 0.01, "Vzz_axis": "at right angles to c"}}}, "ground_state": {"method": "r²SCAN", "program": "dft", "energy_above_hull_meV_per_atom": 24, "magnetic_order": "none"}, "notes_on_the_results": {"notes": ["The parameters are for atoms at rest. Velocities are for the γ ray of 77.3 keV. The splitting has the sign of eQVzz, for the ground level's tabulated quadrupole moment Q of +547 mb (Stone, IAEA, INDC(NDS)-0833, 2021). A site's number counts its element's sites in the structure's order.", "At Au1 the isomer shift comes out as +1.12 mm/s.", "At Au2 the isomer shift comes out as +0.60 mm/s.", "At Au2, a coarser mesh of k-points changes the quadrupole splitting by 0.10 mm/s.", "At Au3 the isomer shift comes out as +0.92 mm/s.", "At Au4 the isomer shift comes out as +1.19 mm/s.", "At Au5 the isomer shift comes out as +0.59 mm/s.", "By Löwdin's projections in the DFT code, Au2's d orbitals hold 9.73 electrons, and dxy + dx²−y² − (dxz + dyz)/2 − dz² is −0.05, with z along the axis of Vzz; Au4's d orbitals hold 9.79 electrons, and dxy + dx²−y² − (dxz + dyz)/2 − dz² is +0.02, with z along the axis of Vzz; Au5's d orbitals hold 9.76 electrons, and dxy + dx²−y² − (dxz + dyz)/2 − dz² is −0.01, with z along the axis of Vzz. These counts move charge from anions to cations, so they compare only between sites with like neighbours, and to about 0.03 electron. A positive imbalance makes Vzz more positive, but uneven p orbitals, which aren't counted, often outweigh it.", "The isomer shift is against a source in Pt, from the density at the nucleus by a straight line that is fitted to the measured shifts of 12 sites. It misses those by nearly a fifth of their range, so the shift isn't given as a value."]}, "run_times": {"this_property": ["r²SCAN single point with electric field gradients (16 atoms, 676 k-points): 76 s on 4 vCPUs (Intel Xeon).", "r²SCAN single point with electric field gradients on a coarser k-mesh as a check (16 atoms, 288 k-points): 43 s on 4 vCPUs (Intel Xeon).", "r²SCAN single point (16 atoms, 768 k-points): 18 s on 16 vCPUs (AMD EPYC).", "Together these used 13 vCPU-minutes."]}}